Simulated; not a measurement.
{"formula": "Y2FeSi2", "space_group": "Immm", "property": "magnetic ground state among collinear orders", "method": {"name": "r²SCAN", "program": "dft", "known_error": "On metals of V to Ni other than oxides and halides in our tests, it told rightly whether a magnet has a net moment or is an antiferromagnet in 82 of 96, made strong magnets' net moments 14% too large on average, and gave moments to 13 of 22 that have no magnetic order. Its competing phases and elements may have used any of our builds. Put on one zero, their energies agreed within 0.13 meV per atom in nine of ten, but about one magnetic run in fifty ended in another state."}, "notes": ["The moments are spins alone, and a site's is that within a sphere whose radius is about 0.4 of its atom's shortest bond.", "r²SCAN puts the magnetic metals Cr, Fe and Co too low in energy beside many of their compounds, so one that has been made can seem unstable, most of all where that element is among its competing phases.", "Plain r²SCAN's moments in the antiferromagnetic metals that we tested were about right where the measured ones are large, but 1 to 2 μB too high where those are about 2 μB or less. Plain r²SCAN also gives moments, small or large, to many metals that have no magnetic order."], "caution": "Some of these results are doubtful; see the notes after them.", "structure": {"cell": {"a": 4.001, "b": 5.554, "c": 8.833}, "sites": [["Y", "4i", 0, 0, 0.3044], ["Fe", "2b", 0, 0.5, 0.5], ["Si", "4g", 0, 0.232, 0]], "relaxed_in": "r²SCAN", "starting_structure": "a calculated one from the Alexandria database"}, "values": {"magnetic_order": "antiferromagnetic", "kind_of_order_is_decided_in_this_method": true, "net_moment_μB_per_formula_unit": 0.0, "site_moments_μB": {"Y": [0.04, -0.04], "Fe": [2.46, -2.46]}, "list_of_orders": [{"order": "the ground state's order (spins opposed in all of the Fe–Fe pairs at 4.01 Å, none at 5.51 Å and half at 5.58 Å)", "energy_meV_per_magnetic_atom": -75}, {"order": "spins opposed in all of the Fe–Fe pairs at 4.01 Å, all at 5.51 Å and half at 5.58 Å", "energy_meV_per_magnetic_atom": -57}, {"order": "spins opposed in none of the Fe–Fe pairs at 4.01 Å, all at 5.51 Å and half at 5.58 Å", "energy_meV_per_magnetic_atom": -33}, {"order": "parallel spins", "energy_meV_per_magnetic_atom": 0}]}, "ground_state": {"method": "r²SCAN", "program": "dft", "energy_above_hull_meV_per_atom": 65}, "notes_on_the_results": {"notes": ["By their coarse meshes of k-points, the list's energies can be several meV off.", "Another structure of this formula, one from the Materials Project in space group C2/m, lies 42 meV per atom below the crystal.", "Spins are opposed in all of the Fe–Fe pairs at 4.00 Å and in none at 5.55 Å. The spins form alternating (101) layers, 3.6 Å apart.", "This is the lowest state found from ten collinear starts. The list's distances and energies, per Fe, are from rougher runs with fewer k-points, on the structure relaxed from parallel spins. With the two compared states relaxed and with the full k-points, this state lies 76 meV per Fe below parallel spins. The list leaves out further states, from +0.8 up."]}}